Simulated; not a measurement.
{"formula": "MgSn(SO4)2", "space_group": "C2/m", "property": "lattice thermal conductivity", "of": {"temperature_K": 300}, "method": {"name": "harmonic phonons by finite displacements in r²SCAN", "program": "Our DFT code for the forces and phonopy 4.13 for the interpolation, with our own scripts for the force constants and sums", "known_error": "In our tests of r²SCAN, 11 of 136 crystals with a measured structure had an imaginary mode, and in 7 crystals whose lowest mode was at 20i to 73i cm⁻¹, VASP's lay within 9 cm⁻¹ of it."}, "notes": ["Wavevectors q are in the reciprocal axes of the conventional cell.", "The values leave out spin–orbit coupling.", "The remaining notes are on the crystal's structure and ground state.", "The gap in r²SCAN is typically 20 to 30% too narrow, by our tests."], "structure": {"cell": {"a": 8.174, "b": 5.226, "c": 7.344, "beta": 92.96}, "sites": [["Mg", "2a", 0, 0, 0], ["Sn", "2c", 0, 0, 0.5], ["S", "4i", 0.3643, 0, 0.223], ["O", "4i", 0.2382, 0, 0.0764], ["O", "4i", 0.2991, 0, 0.4071], ["O", "8j", 0.0307, 0.2678, 0.7925]], "relaxed_in": "r²SCAN", "starting_structure": "a calculated one from the Alexandria database"}, "values": {"conductivity_W_per_m_K": null}, "ground_state": {"method": "r²SCAN", "program": "our DFT code", "energy_above_hull_meV_per_atom": 51, "magnetic_order": "none"}, "notes_on_the_results": {"notes": ["No conductivity was calculated, since the Boltzmann equation needs every phonon to be real.", "There are imaginary modes at 6 of the 6 wavevectors that were calculated. The lowest calculated mode is 81i cm⁻¹ at q = (1/2, 1/2, 0). It has 59% of its kinetic energy on Sn and 36% on O. Sn moves furthest. So the crystal would distort at 0 K, unless zero-point motion prevents it. Heat can make such a structure stable, which harmonic phonons can't show."]}, "run_times": {"this_property": ["Our DFT code, r²SCAN single point, 101 runs: from 8 s (12 atoms, 72 k-points) to 30 s (24 atoms, 36 k-points) on 4 vCPUs (AMD EPYC), summing to 30 min.", "Our DFT code, r²SCAN DFPT permittivity and Born charges with their ground state (12 atoms, 63 k-points, further k-points of its own for the field's response): 10 s on 16 vCPUs (AMD EPYC).", "phonopy, phonon spectrum and thermal properties from given force constants (12 atoms): 5 s on 4 vCPUs (AMD EPYC).", "phonopy, phonon density of states from given force constants (12 atoms): 3 s on 4 vCPUs (AMD EPYC).", "Together these used 2.1 vCPU-hours."]}}